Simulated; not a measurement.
{"formula": "In3SbTe6", "space_group": "P2_1/m", "property": "Mössbauer parameters", "of": {"nucleus": "121Sb"}, "method": {"name": "r²SCAN+rVV10", "program": "dft", "known_error": "In our tests its isomer shifts missed 16 measured ones by 0.5 mm/s on average, and its quadrupole couplings missed 83 measured ones of various elements, three of them Sb's, by 10% in the median."}, "notes": ["The parameters are for atoms at rest. Velocities are for the γ ray of 37.13 keV. The coupling is eQVzz, for the ground level's tabulated quadrupole moment Q of −543 mb (Stone, IAEA, INDC(NDS)-0833, 2021).", "The isomer shift is against InSb, from the density at the nucleus by a straight line that is fitted to the measured shifts of 16 sites. In our tests that line put InSb itself at +0.47 mm/s, and not at zero. How well it ranks similar crystals hasn't been tested.", "Spin–orbit coupling is left out, which can move the gradients at and beside In, Sb and Te. In our tests it moved some heavy elements' by next to nothing, and Bi's in Bi₂Se₃ by over half.", "The remaining notes are on the crystal's structure and ground state.", "Without spin–orbit coupling, a narrow gap in r²SCAN+rVV10 of a compound of Sb, Te, Hg or Tl can be too wide as well as too narrow."], "caution": "The crystal's structure or ground state is in some doubt; see the notes after the results.", "structure": {"cell": {"a": 12.422, "b": 4.244, "c": 13.795, "beta": 116.33}, "sites": [["In", "2e", 0.0481, 0.25, 0.3363], ["In", "2e", 0.2968, 0.25, 0.0621], ["In", "2e", 0.649, 0.25, 0.6885], ["Sb", "2e", 0.2598, 0.25, 0.7575], ["Te", "2e", 0.0604, 0.25, 0.8132], ["Te", "2e", 0.2974, 0.25, 0.4362], ["Te", "2e", 0.4969, 0.25, 0.2756], ["Te", "2e", 0.6335, 0.25, 0.0516], ["Te", "2e", 0.8449, 0.25, 0.897], ["Te", "2e", 0.8662, 0.25, 0.4078]], "relaxed_in": "r²SCAN+rVV10", "starting_structure": "a calculated one from the Alexandria database"}, "values": {"sites": {"Sb": {"isomer_shift_mm_per_s": -5.1, "quadrupole_coupling_mm_per_s": 7.2, "Vzz_1e21_V_per_m2": -16.4, "asymmetry": 0.06, "Vzz_axis": "along a"}}}, "ground_state": {"method": "r²SCAN+rVV10", "program": "dft", "energy_above_hull_meV_per_atom": 62, "magnetic_order": "none"}, "notes_on_the_results": {"notes": ["By Löwdin's projections, Sb's valence shell holds 1.90 s and 2.79 p electrons, of which the p orbital along the axis of Vzz holds 1.02 electrons, and the two across it 0.89 each on average. These counts move charge from anions to cations, so they compare only between sites with like neighbours, and to about 0.03 electron. In our tests an imbalance of under 0.2 electron followed the gradient poorly. In a few test crystals an s electron was worth about −19 mm/s of shift, and a p electron +1.", "The remaining notes are on the crystal's structure and ground state.", "The ground state's band edges weren't searched for again with spin–orbit coupling, so its gap with that may be too wide."]}, "run_times": {"this_property": ["r²SCAN+rVV10 single point with electric field gradients (20 atoms, 70 k-points): 20 s on 16 vCPUs (AMD EPYC).", "r²SCAN+rVV10 single point (20 atoms, 70 k-points): 44 s on 16 vCPUs (AMD EPYC).", "Together these used 17 vCPU-minutes."]}}